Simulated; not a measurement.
{"formula": "Nb5Ge3", "space_group": "I4/mcm", "property": "relaxed structure and ground state", "method": {"name": "PBE0", "program": "dft", "in_general": "The crystal is relaxed with density functional theory in a plane-wave PAW code, using PBE0, a hybrid functional with a quarter of exact exchange, with spin. DFT starts from a learned potential's guess (PET-MAD or PET-OMat) where that lies near the starting structure, and from the starting structure too where the guess goes far. A few collinear magnetic orders are tried wherever a moment survives, and the relaxation keeps the starting symmetry unless such an order lowers it. All this is at 0 K, for perfectly ordered crystals, without zero-point energy, spin–orbit coupling, a Hubbard U or long-range dispersion forces. Here r²SCAN relaxes each crystal first and searches its magnetic orders. PBE0 then relaxes it again on a coarser k-mesh, and its energy is corrected to the usual mesh by the change that r²SCAN shows between the two. In HSE06, where we tested it, that leaves an error of about 2 meV per atom in an insulator, and up to 20 in a metal. Where both functionals give a crystal no moments and a gap of over 0.15 eV, and r²SCAN shows that the coarser mesh displaces its structure, that is corrected in the same way."}, "notes": ["PBE0 began from r²SCAN's result, and ran on a coarser k-mesh. Its energy is corrected to the usual mesh by the change that r²SCAN shows between the two, which in a metal leaves it uncertain by 5 to 20 meV per atom."], "structure": {"cell": {"a": 10.146, "c": 5.12}, "sites": [["Nb", "4b", 0, 0.5, 0.25], ["Nb", "16k", 0.0745, 0.2221, 0], ["Ge", "4a", 0, 0, 0.25], ["Ge", "8h", 0.1655, 0.6655, 0]], "relaxed_in": "PBE0", "starting_structure": "a calculated one from the Materials Project", "before_relaxation": {"space_group": "I4/mcm", "cell": {"a": 10.213, "c": 5.162}, "sites": [["Nb", "4b", 0, 0.5, 0.25], ["Nb", "16k", 0.0757, 0.2223, 0], ["Ge", "4a", 0, 0, 0.25], ["Ge", "8h", 0.1652, 0.6652, 0]]}}, "values": {"volume_Å3_per_atom": 16.47, "density_g_per_cm3": 8.6, "formation_energy_eV_per_atom": -0.636, "band_gap_eV": 0.0, "magnetic_order": "none"}, "notes_on_the_results": {"notes": ["Relaxed Nb₅Ge₃: space group I4/mcm, 16 atoms in the primitive cell, 16.47 Å³ per atom, 8.60 g/cm³", "Neighbours: Nb1 has 10 Nb (2 at 2.56 and 8 at 3.19 Å) and 4 Ge at 2.70 Å. Nb2 has 6 Ge (1 at 2.69, 3 at 2.70 and 2 at 2.95 Å) and 9 Nb at 2.92 to 3.36 Å. Ge1 has 2 Ge at 2.56 Å and 8 Nb at 2.70 Å. Ge2 has 10 Nb (2 at 2.69, 4 at 2.70 and 4 at 2.95 Å).", "Formation energy: −0.636 eV per atom, from bcc Nb (space group Im-3m) and Ge (space group Fd-3m).", "Magnetism: no moments. No lower state with moments came from a search in r²SCAN, or from a start with high spins in PBE0.", "r²SCAN had relaxed the crystal to 16.66 Å³ per atom.", "Band gap (PBE0): none, so it is a metal."]}, "run_times": {"this_calculation": ["r²SCAN single point, 7 runs (16 atoms): from 5 s (45 k-points) to 44 s (160 k-points, spin-polarised, light settings) on 4 vCPUs (AMD EPYC), summing to 2.7 min.", "r²SCAN relaxation (16 atoms, 160 k-points, 5 steps): 7 s on 16 vCPUs (AMD EPYC).", "PBE0 single point, 3 runs (16 atoms, 45 k-points): from 2.1 min to 3.0 min (spin-polarised) on 16 vCPUs (AMD EPYC), summing to 7.8 min.", "PBE0 relaxation (16 atoms, 45 k-points, 7 steps): 6.2 min on 16 vCPUs (AMD EPYC).", "Together these used 3.9 vCPU-hours."]}}